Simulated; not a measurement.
{"material": "amorphous Si₃₈Ba₂₈Pb₂₂Te₁₂ oxide", "family": "optical oxide films and glasses", "design": {"base": "Si", "second": "Pb", "second_percent": 22, "third": "Ba", "third_percent": 28, "fourth": "Te", "fourth_percent": 12}, "nominal_atomic_percent": {"Ba": 11.2, "O": 60.0, "Pb": 8.8, "Si": 15.2, "Te": 4.8}, "method": "One cell of this glass, which learned potentials quenched from the melt and DFT then relaxed. One cell's values scatter about the glass's. Springs kept the hot anions from pairing. So fast a quench leaves more disorder than a real glass has, and the composition may really crystallise or unmix. VASP then calculated the cells in r²SCAN+rVV10 at one k-point, without spin. A learned potential proposes how the ions follow a strain or a field, and directions in which it slides are pinned. That can leave one cell's modulus a fifth too high. The moduli are Voigt's averages, an upper bound. Neighbours are counted within 1.32 times the cation's usual distance to its three nearest anions, and their means are over the cations. The mean bond length averages each kind of bond's median. The formation energy is from the elements' crystals and molecules, with no correction. The electrons' responses are plain r²SCAN's. The spectrum is of independent electrons on a finer mesh, with the empty bands raised by HSE06's shift. Tauc's line is fitted where α is 30,000 to 200,000 per cm, and no gap is given where it ends well below the cells' lowest transitions. The index is at 633 nm, from ε∞ in a finite field, with that spectrum's dispersion.", "check_against_measurements": {"summary": "Against measurements on dense films and bulk glasses of oxides and oxynitrides, this method's mean error, and its root-mean-square error in a change, were: density 1% low and 5% (45 cases); Young's modulus 18% low and 21% (29 cases); index 1% high and 3% (34 cases); dielectric constant κ 3% low and 37% (76 cases); Tauc gap 13% low and 23% (31 cases, and 1 with no value). Over amorphous materials of all sorts, they were 1% high and 2% for 50 bond lengths, and 1% high and 13% for 53 coordination numbers. No formation energy or thermal conductivity was compared.", "properties": {"density": {"bar": "met", "least_change_taken_as_resolved": "12%"}, "Young's modulus": {"bar": "missed, with an error in a change of 21% (23% among films), against a bar of 11% and 64% for predicting no change", "least_change_taken_as_resolved": "26%"}, "refractive index": {"bar": "missed, with an error in a change of 4.1% among films, against a bar of 3.5% and 19% for predicting no change", "least_change_taken_as_resolved": "7%"}, "dielectric constant κ": {"bar": "missed, with an error in a change of 37% (45% among films), against a bar of 15% and 90% for predicting no change", "least_change_taken_as_resolved": "57%"}, "Tauc gap": {"bar": "missed, with an error in a change of 23%, against a bar of 9% and 39% for predicting no change", "least_change_taken_as_resolved": "26%"}, "mean bond length": {"bar": "missed, with an error in a change of 2.7% among films, against a bar of 2% and 22% for predicting no change", "least_change_taken_as_resolved": "4%"}, "mean coordination number": {"bar": "missed, with an error in a change of 13% (15% among films), against a bar of 10% and 69% for predicting no change", "least_change_taken_as_resolved": "17%"}}}, "atoms_in_the_cell": {"Ba": 11, "O": 59, "Pb": 8, "Si": 15, "Te": 5}, "density_g_per_cm3": 5.064, "youngs_modulus_gpa": 37.769, "mean_coordination": 5.103, "mean_bond_length_angstrom": 2.294, "formation_energy_ev_per_atom": -2.532, "bulk_modulus_gpa": 32.942, "shear_modulus_gpa": 14.428, "failures": [], "structure_from_the_learned_potential": {"cubic_cell_side_angstrom": 11.949, "positions_angstrom": {"Ba": [[2.337, 9.538, 0.723], [7.365, 9.147, 0.708], [4.776, 8.581, 9.11], [6.247, 0.641, 7.156], [10.475, 1.43, 8.834], [10.304, 11.202, 0.858], [4.596, 11.921, 3.63], [8.759, 8.036, 9.043], [7.554, 1.786, 11.647], [8.573, 3.96, 5.486], [9.424, 4.814, 1.539]], "O": [[6.832, 5.771, 4.298], [2.443, 9.681, 10.043], [0.488, 11.166, 11.366], [11.176, 11.189, 6.949], [10.192, 5.879, 9.681], [1.886, 7.56, 8.551], [5.766, 7.922, 6.645], [10.357, 1.535, 11.575], [8.064, 0.492, 2.07], [7.65, 5.357, 9.095], [4.061, 4.891, 1.33], [3.978, 7.104, 11.807], [11.287, 3.219, 6.044], [2.668, 1.953, 2.837], [5.86, 7.365, 2.392], [0.457, 8.021, 10.813], [7.031, 1.082, 4.432], [7.848, 0.926, 9.223], [4.251, 1.137, 9.125], [11.68, 3.736, 0.456], [11.82, 8.828, 1.309], [5.078, 5.815, 8.993], [9.821, 8.761, 11.48], [9.616, 3.747, 8.373], [1.727, 10.231, 6.752], [5.835, 3.313, 9.09], [8.396, 7.069, 2.382], [3.081, 3.282, 7.669], [1.709, 6.139, 0.939], [8.758, 11.833, 6.43], [9.376, 9.185, 6.667], [11.074, 6.513, 0.484], [0.924, 0.105, 8.658], [1.594, 1.548, 6.008], [7.173, 8.387, 4.389], [1.692, 11.461, 2.729], [8.734, 3.998, 11.019], [0.895, 1.94, 10.747], [8.276, 3.026, 3.024], [5.907, 2.014, 2.192], [0.397, 1.401, 1.411], [6.381, 4.591, 6.892], [3.293, 7.371, 2.407], [4.249, 1.845, 5.677], [4.567, 8.486, 4.433], [6.664, 7.868, 10.714], [11.86, 7.222, 6.125], [9.479, 6.256, 6.752], [2.771, 0.425, 0.59], [9.341, 10.782, 8.806], [10.381, 5.655, 4.222], [4.66, 9.712, 2.082], [0.106, 9.518, 8.728], [0.998, 9.129, 4.06], [6.709, 10.442, 8.861], [8.038, 11.134, 11.162], [5.985, 10.471, 5.489], [10.813, 11.037, 3.499], [2.214, 3.786, 5.283]], "Pb": [[11.408, 5.312, 7.74], [8.287, 11.037, 4.349], [0.564, 5.338, 11.096], [5.917, 5.967, 11.339], [5.043, 5.907, 5.726], [0.381, 7.024, 2.623], [2.009, 8.056, 6.256], [4.446, 3.539, 3.032]], "Si": [[0.582, 10.731, 7.754], [11.169, 8.074, 0.004], [1.262, 8.673, 9.529], [7.171, 7.059, 3.378], [7.887, 11.281, 9.562], [6.24, 4.847, 8.468], [1.903, 0.933, 1.846], [4.587, 8.298, 2.807], [2.949, 2.54, 6.194], [7.374, 1.694, 2.94], [9.606, 10.67, 7.166], [11.753, 2.186, 0.066], [5.919, 8.883, 5.357], [3.311, 6.287, 1.086], [9.085, 4.666, 9.616]], "Te": [[0.538, 10.914, 4.281], [0.612, 2.737, 4.815], [3.959, 2.911, 9.355], [10.155, 7.248, 5.275], [1.816, 0.14, 10.49]]}}, "structure_relaxed_by_dft": {"cubic_cell_side_angstrom": 11.925, "positions_angstrom": {"Ba": [[2.337, 9.49, 0.689], [7.339, 9.166, 0.733], [4.755, 8.539, 9.105], [6.209, 0.658, 7.134], [10.458, 1.451, 8.832], [10.294, 11.168, 0.875], [4.585, 11.897, 3.637], [8.728, 8.037, 9.017], [7.535, 1.802, 11.627], [8.569, 3.915, 5.474], [9.398, 4.802, 1.556]], "O": [[6.858, 5.74, 4.274], [2.441, 9.596, 9.999], [0.523, 11.151, 11.348], [11.167, 11.183, 6.932], [10.183, 5.894, 9.651], [1.813, 7.468, 8.513], [5.729, 7.878, 6.645], [10.333, 1.528, 11.56], [8.034, 0.441, 2.075], [7.633, 5.38, 9.099], [4.068, 4.859, 1.288], [3.97, 7.097, 11.772], [11.271, 3.176, 6.057], [2.667, 1.918, 2.857], [5.854, 7.339, 2.385], [0.436, 7.982, 10.791], [7.007, 1.068, 4.431], [7.822, 0.943, 9.197], [4.172, 1.22, 9.04], [11.662, 3.73, 0.471], [11.804, 8.796, 1.312], [5.049, 5.775, 8.984], [9.785, 8.743, 11.468], [9.58, 3.755, 8.345], [1.732, 10.203, 6.742], [5.845, 3.307, 9.082], [8.402, 7.1, 2.374], [3.138, 3.399, 7.631], [1.705, 6.098, 0.924], [8.749, 11.852, 6.406], [9.338, 9.198, 6.624], [11.042, 6.483, 0.494], [0.919, 0.096, 8.668], [1.633, 1.581, 6.065], [7.145, 8.358, 4.398], [1.671, 11.4, 2.696], [8.74, 4.007, 11.002], [0.906, 1.93, 10.739], [8.251, 2.994, 2.997], [5.875, 1.97, 2.185], [0.4, 1.392, 1.421], [6.395, 4.585, 6.88], [3.29, 7.326, 2.398], [4.278, 1.952, 5.627], [4.547, 8.453, 4.425], [6.658, 7.86, 10.715], [11.798, 7.231, 6.1], [9.428, 6.26, 6.725], [2.783, 0.434, 0.576], [9.326, 10.782, 8.782], [10.366, 5.648, 4.226], [4.645, 9.684, 2.068], [0.092, 9.481, 8.703], [1.018, 9.114, 4.072], [6.691, 10.425, 8.844], [8.031, 11.126, 11.139], [5.952, 10.439, 5.509], [10.801, 10.969, 3.522], [2.169, 3.811, 5.248]], "Pb": [[11.409, 5.331, 7.702], [8.277, 10.992, 4.349], [0.553, 5.319, 11.056], [5.926, 5.95, 11.327], [5.039, 5.864, 5.694], [0.389, 6.999, 2.637], [1.993, 8.012, 6.217], [4.444, 3.526, 3.029]], "Si": [[0.586, 10.707, 7.748], [11.133, 8.043, 0.01], [1.24, 8.609, 9.494], [7.17, 7.044, 3.367], [7.872, 11.272, 9.538], [6.243, 4.836, 8.457], [1.908, 0.912, 1.843], [4.573, 8.267, 2.798], [2.968, 2.614, 6.183], [7.347, 1.661, 2.931], [9.592, 10.679, 7.14], [11.73, 2.179, 0.08], [5.888, 8.852, 5.366], [3.305, 6.256, 1.065], [9.076, 4.679, 9.594]], "Te": [[0.56, 10.896, 4.272], [0.615, 2.688, 4.838], [3.957, 2.991, 9.33], [10.099, 7.239, 5.257], [1.834, 0.161, 10.472]]}}, "run_times": ["melt and quench on the learned potential PET-MAD-S 1.6 (with VASP's single points, to correct its pressure), 5 runs (97 to 100 atoms): 6,519 to 19,720 s each on 4 vCPUs (Intel Xeon).", "r²SCAN+rVV10 relaxation in VASP, 6 runs (97 to 100 atoms): 427 to 1,827 s each on 16 vCPUs (AMD EPYC, Intel Xeon).", "r²SCAN response to a field in VASP, 4 runs (97 to 100 atoms): 1,502 to 2,078 s each on 16 vCPUs (AMD EPYC).", "r²SCAN+rVV10 force constants in VASP, 3 runs (97 to 100 atoms): 610 to 1,452 s each on 16 vCPUs (AMD EPYC, Intel Xeon).", "r²SCAN+rVV10 elastic constants in VASP, 6 runs (97 to 100 atoms): 884 to 1,965 s each on 16 vCPUs (AMD EPYC).", "HSE06 levels in VASP, 4 runs (97 to 100 atoms): 234 to 389 s each on 16 vCPUs (AMD EPYC).", "r²SCAN optical spectrum in VASP, 4 runs (97 to 100 atoms): 706 to 802 s each on 16 vCPUs (AMD EPYC, Intel Xeon).", "r²SCAN response to a field in VASP (again, by damped steps, as the Born charges had missed their sum rule), with no result: 4,064 s on 16 vCPUs (AMD EPYC).", "r²SCAN response to a field in VASP (again, by damped steps, as the Born charges had missed their sum rule) (98 atoms): 1,766 s on 16 vCPUs (AMD EPYC).", "melt and quench on the learned potential PET-MAD-S 1.6 (100 atoms): 4,331 s on 4 vCPUs (Intel Xeon)."]}